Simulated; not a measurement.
{"formula": "BiOCl", "space_group": "P4/nmm", "property": "an insulator's quasiparticle gap, with spin–orbit coupling", "method": {"name": "G₀W₀ with spin–orbit coupling, starting from the crystal as relaxed in r²SCAN+rVV10", "program": "dft", "run_in": "G₀W₀ with spin–orbit coupling", "as_run": ["G₀W₀ from r²SCAN, by the DFT code, on the structure that r²SCAN+rVV10 relaxed in the DFT code, with the screening's full dependence on frequency and without phonons. Each band edge is then moved as spin–orbit coupling moves it in r²SCAN."], "by_quantity": ["band gap, least direct gap: G₀W₀ from r²SCAN, plus r²SCAN's shift by spin–orbit coupling"], "in_general": "One step of many-body perturbation theory corrects the band edges, usually r²SCAN's. With elements beyond Ni, each then moves as spin–orbit coupling moves it in r²SCAN. Excitons and phonons are left out. On 23 heavy-atom crystals it missed measured gaps by 0.2 eV on average and 0.9 at worst, mostly too wide. Beyond those, CsF's was 0.8 too narrow. Copper's filled d levels make gaps about 1 eV too narrow, probably partly because our basis is incomplete. The DFT code calculates the quasiparticle levels, and r²SCAN's with and without the coupling. Our own scripts extrapolate the first in plane waves and k-points, interpolate them onto the crystal's denser bands, and add the coupling's effect.", "caveats": ["No parameter was fitted to measurement, but r²SCAN is G₀W₀'s usual start here because it came nearest to measured gaps in tests, which may have included this crystal."]}, "notes": ["G₀W₀ from r²SCAN, by the DFT code, on the structure that r²SCAN+rVV10 relaxed in the DFT code, with the screening's full dependence on frequency and without phonons. Each band edge is then moved as spin–orbit coupling moves it in r²SCAN."], "caution": "Some of these results are doubtful; see the notes after them.", "structure": {"origin_choice": 2, "cell": {"a": 3.887, "c": 7.377}, "sites": [["Bi", "2c", 0.25, 0.25, 0.17], ["O", "2a", 0.75, 0.25, 0], ["Cl", "2c", 0.25, 0.25, 0.6492]], "relaxed_in": "r²SCAN+rVV10", "starting_structure": "a measured one from the Crystallography Open Database"}, "values": {"band_gap_by_G₀W₀_plus_r²SCAN's_shift_by_spin–orbit_coupling_in_eV": 3.69, "least_direct_gap_by_G₀W₀_plus_r²SCAN's_shift_by_spin–orbit_coupling_in_eV": 4.0, "excess_of_the_least_direct_gap_over_the_band_gap_by_G₀W₀_plus_r²SCAN's_shift_by_spin–orbit_coupling_in_eV": 0.32}, "notes_on_the_results": {"notes": ["Band gap in G₀W₀, with spin–orbit coupling: 3.69 eV, indirect, from a point near k = (0.39, 0, 0.5) to Z. The least direct gap is 4.00 eV, at Z. Here k is in the reciprocal axes of the conventional cell. Without the coupling the band gap is 4.03 eV. The steps and the error that follow are of that gap.", "In r²SCAN without rVV10, G₀W₀'s two edge states lie 3.03 eV apart. With bare exact exchange in place of r²SCAN's exchange and correlation they would lie 9.8 eV apart, so screening takes back 5.8 eV. The quasiparticles' weights Z are 0.78 at the top and 0.83 at the bottom.", "Convergence: 64 k-points, with the screening and the empty bands cut off at 100 eV, give an unconverged 3.68 eV. Extrapolating the mesh, from 32 and 64 points, changes that by 0.00 eV. Extrapolating the basis, by runs with harder PAW files and cutoffs of up to 400 eV on a coarser mesh, and by a remainder that is fitted to higher cutoffs in small cells, changes it by +0.35 eV. An edge lies between the mesh's points, where the correction is interpolated. The numerical error is about ±0.12 eV, mostly from interpolating between the mesh's k-points."], "on_the_method": {"caveats": ["An edge lies between the mesh's points, where the correction is interpolated. The numerical error is about ±0.12 eV, mostly from interpolating between the mesh's k-points."], "uncertainty_of_the_calculation": {"band gap": "0.12 eV"}}}, "run_times": {"this_calculation": ["G₀W₀@r²SCAN quasiparticle energies with their ground state, 5 runs (6 atoms): from 8 s (4 k-points, 281 bands, 100 eV screening cutoff) to 2.4 min (64 k-points, 281 bands, 100 eV screening cutoff) on 4 vCPUs, summing to 5.3 min.", "G₀W₀@r²SCAN quasiparticle energies with their ground state (6 atoms, 4 k-points, 2,060 bands, 400 eV screening cutoff): 2.9 min on 16 vCPUs (AMD EPYC).", "r²SCAN+rVV10 single point with band energies, 2 runs (6 atoms, 72 k-points): 3 s (bands at 3 k-points) and 4 s (bands at 11 k-points) on 4 vCPUs (AMD EPYC).", "r²SCAN single point, 2 runs (6 atoms): 2 s (72 k-points) and 4 s (384 k-points) on 4 vCPUs (AMD EPYC).", "r²SCAN single point with band energies, 5 runs (6 atoms, 72 k-points): from 2 s (bands at 10 k-points) to 5 s (bands at 51 k-points) on 4 vCPUs, summing to 15 s.", "r²SCAN+SOC single point with band energies (6 atoms, 72 k-points, with a search for the band edges over many further k-points): 16 s on 16 vCPUs (AMD EPYC).", "Together these used 74 vCPU-minutes."]}}